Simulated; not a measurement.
{"formula": "SrSnGeBr6", "space_group": "P4_2nm", "property": "Bader charges", "method": {"name": "r²SCAN+rVV10, with Bader's analysis of the density", "program": "our DFT code", "known_error": "In our tests on over 100 crystals, our DFT code's and VASP's mean charges of an element differed by 0.01 e in the median, and by about 0.3 e at most, in perchlorates, where our DFT code's match a calculation with all the electrons."}, "notes": ["A Bader charge is not an oxidation state: in a salt it's usually smaller, and in an alloy it also counts how the atoms share the space.", "Our own script averages the atoms' charges, and gives any maximum of the density on a bond between two like atoms of a non-metal or metalloid to those atoms.", "The values leave out spin–orbit coupling.", "The remaining notes are on the crystal's structure and ground state.", "The gap of a halide in r²SCAN+rVV10 is typically 25 to 35% too narrow, by our tests.", "With spin–orbit coupling a gap in r²SCAN+rVV10 is usually too narrow, so it needn't be nearer the real one than the gap without."], "values": {"mean_charges_e": {"Sr": 1.59, "Sn": 1.23, "Ge": 1.05, "Br": -0.64}, "mean_basin_volumes_Å3": {"Sr": 19.7, "Sn": 23.5, "Ge": 17.7, "Br": 41.4}}, "structure": {"cell": {"a": 6.886, "c": 13.143}, "sites": [["Sr", "2a", 0, 0, 0], ["Sn", "2a", 0, 0, 0.3325], ["Ge", "2a", 0, 0, 0.6681], ["Br", "4c", 0.1916, 0.1916, 0.5069], ["Br", "4c", 0.1966, 0.1966, 0.8204], ["Br", "4c", 0.2115, 0.2115, 0.1705]], "relaxed_in": "r²SCAN+rVV10", "starting_structure": "a calculated one from the Alexandria database"}, "ground_state": {"method": "r²SCAN+rVV10", "program": "our DFT code", "energy_above_hull_meV_per_atom": 66, "magnetic_order": "none"}, "run_times": {"this_property": ["Our DFT code, r²SCAN+rVV10 single point with Bader charges (18 atoms, 64 k-points): 1.7 min on 4 vCPUs (Intel Xeon)."]}}